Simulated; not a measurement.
{"formula": "CoGe", "space_group": "P2_13", "property": "a calculation that gave no result", "of": {"calculation": "a vacancy", "settings": {"element": "Ge"}}, "method": {"name": "a vacancy, for the crystal as relaxed in r²SCAN", "program": "dft"}, "notes": ["The remaining notes are on the crystal's structure and ground state.", "A real form can lie above another if it is made at high pressure or temperature. DFT can also misrank two forms, as r²SCAN puts rutile above anatase, and hcp Co above bcc.", "r²SCAN puts the magnetic metals Cr, Fe and Co too low in energy beside many of their compounds, so one that has been made can seem unstable, most of all where that element is among its competing phases."], "caution": "The crystal's structure or ground state is in some doubt; see the notes after the results.", "structure": {"cell": {"a": 4.587}, "sites": [["Co", "4a", 0.1138, 0.1138, 0.1138], ["Ge", "4a", 0.4103, 0.4103, 0.4103]], "relaxed_in": "r²SCAN", "starting_structure": "a calculated one from the Materials Project"}, "ground_state": {"method": "r²SCAN", "program": "dft", "energy_above_hull_meV_per_atom": 84, "magnetic_order": "antiferromagnetic", "kind_of_order_is_decided_in_this_method": false}, "notes_on_the_results": {"notes": ["The calculation didn't finish.", "The remaining notes are on the crystal's structure and ground state.", "The crystal lies 84 meV per atom above another structure of this formula, one built by analogy with a form of NiGe, in space group Pnma.", "The magnetic order is undecided, since the lowest states are too close to rank with confidence. DFT often gives a metal weak moments that the real one lacks, so this one's may not be real.", "In its magnetic order, a distortion strains the crystal by up to 0.5% and shifts atoms by up to 0.02 Å, which is averaged out in the structure that is given."]}, "run_times": {"this_calculation": ["The learned potential PET-OMat, relaxations of a supercell with a vacancy (95 atoms, 2 defect positions): 35 s on 16 vCPUs (Intel Xeon).", "r²SCAN relaxation in a fixed cell, with its SCF unconverged, 4 runs (95 atoms, 3×3×3 k-mesh, spin-polarised): 4.7 to 4.8 h each on 16 vCPUs (AMD EPYC), summing to 19 h.", "r²SCAN relaxation in a fixed cell, out of memory, 4 runs (95 atoms, 3×3×3 k-mesh, spin-polarised): 6 to 7 s each on 32 vCPUs (AMD EPYC), summing to 27 s.", "r²SCAN relaxation in a fixed cell, unfinished, 4 runs (95 atoms, 3×3×3 k-mesh, spin-polarised): 6.3 h each on 16 vCPUs (AMD EPYC), summing to 25 h.", "r²SCAN single point, 2 runs (16 atoms, spin-polarised): 53 s (162 k-points) and 2.5 min (750 k-points) on 16 vCPUs (AMD EPYC).", "Together these used 709 vCPU-hours."]}}